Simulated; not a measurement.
{"formula": "Ba2IrPtZn6", "space_group": "Fm-3m", "property": "surface energy and work function", "of": {"face": "(1 0 0)", "terminations": ["Ba2Zn2, with IrPtZn4 at 2.44 Å beneath it as cut", "IrPtZn4, with Ba2Zn2 at 2.44 Å beneath it as cut"]}, "method": {"name": "r²SCAN on a slab", "program": "dft", "known_error": "In our r²SCAN tests, work functions were 0.2 eV too low on average and up to 0.7 (37 faces of 16 crystals), and five elements' mean surface energies within 21% of measurement; compounds' are untested."}, "notes": ["The surface stress is rough: in our test on one face of a metal, it went from 0.8 to 1.9 N/m with the mesh and the thickness.", "The cut breaks 16.8 Ba–Zn (3.45 Å), 2.1 Ir–Zn (2.43 Å) and 2.1 Pt–Zn (2.45 Å) bonds per nm², for the two new faces together.", "The slab's two sides differ, so its energy and stress are their means, and any pair of numbers is in the order of the terminations.", "The slab is bare and stoichiometric. A learned potential (PET-OMat) chose its cut and starting positions, from which r²SCAN relaxed it, with its middle held. A reconstruction may have been missed, and no other thickness was tried.", "The values leave out spin–orbit coupling."], "values": {"mean_surface_energy_J_per_m2": 1.0, "work_function_eV": [3.01, 4.26], "mean_tensile_surface_stress_averaged_over_directions_N_per_m": 1.0, "outer_atoms_move_out_from_slab_middle_A": [{"Zn": -0.04, "Ba": 0.08}, {"Pt": -0.12, "Ir": -0.15, "Zn": 0.31}]}, "structure": {"cell": {"a": 9.758}, "sites": [["Ba", "8c", 0.25, 0.25, 0.25], ["Ir", "4a", 0, 0, 0], ["Pt", "4b", 0.5, 0.5, 0.5], ["Zn", "24e", 0.2486, 0, 0]], "relaxed_in": "r²SCAN", "starting_structure": "a calculated one from the Alexandria database", "slab": {"atoms": 30, "thickness_A": 14.6, "surface_cell": {"a": 6.9, "b": 6.9, "gamma": 90.0}}}, "ground_state": {"method": "r²SCAN", "program": "dft", "energy_above_hull_meV_per_atom": 0, "magnetic_order": "none"}, "notes_on_the_results": {"notes": ["Another cut of this face gives 1.03 J/m²."]}, "run_times": {"this_property": ["The learned potential PET-OMat, first guess at the structure, which DFT may not use (10 atoms): 7 s on 4 vCPUs (AMD EPYC).", "The learned potential PET-OMat, screening and relaxations of candidate slabs, 3 runs (at most 112 atoms): from 86 s (1 face) to 3.5 min (8 faces) on 16 vCPUs (Intel Xeon), summing to 6.7 min.", "r²SCAN relaxation in a fixed cell, 6 runs (cell with vacuum): from 41 s (30 atoms, 24 k-points, 4 steps) to 2.2 min (60 atoms, 24 k-points, 5 steps) on 16 vCPUs (Intel Xeon), summing to 6.2 min.", "r²SCAN single point, 7 runs: from 19 s (30 atoms, 48 k-points, cell with vacuum) to 2.0 min (60 atoms, 40 k-points, cell with vacuum) on 16 vCPUs, summing to 8.7 min.", "r²SCAN single point, 3 runs (10 atoms): from 75 s (768 k-points) to 2.5 min (912 k-points) on 4 vCPUs (Intel Xeon), summing to 5.2 min.", "Together these used 6.1 vCPU-hours.", "These runs were for 6 cuts of its faces together."]}}